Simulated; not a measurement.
{"material": "Pm-3n W(111) on Pm-3m LaB₆(111)", "family": "joints between two conductors", "design": {"substrate": "LaB6", "film": "W Pm-3n", "fit": 1}, "method": "One abrupt interface between two stoichiometric slabs in vacuum, at 0 K, with the film strained to the substrate. Indices are on the axes of each space group's standard setting. Each crystal was relaxed beforehand in r²SCAN+rVV10 in VASP. The learned potential PET-MAD ranked its faces and endings, and with D3 chose the arrangement, and but for magnetic metals and some other magnets set the film's thinning and inner displacements and each slab's far face, which DFT holds as they are. r²SCAN+rVV10 in our DFT code (PAW, 480 eV, dipole correction) relaxed up to 6 Å on each side of the interface, and the same atoms of each slab alone, for up to three pairs of endings. The values are those of the pair with the highest work of separation less the cost of its two cuts, which is the potential's less what the bare slabs gain in DFT.", "check_against_measurements": {"summary": "The works were compared with published values for 30 pairs. The 6 pairs of solid elements, whose values rest on estimated surface energies, were 0.27 J/m² off (root mean square), but the 24 of a metal on a carbide, nitride or boride, mostly measured as liquid drops and then raised by 28% (the median by which the solid metals' calculated surface energies exceed their liquids' measured surface tensions), were 1.3 J/m² too high on average, and their differences hardly beat predicting none (1.15 against 1.26 J/m²). The work functions of 41 faces, nearly all of elements, were 0.31 eV off, and 0.11 eV too low on average. Works between other compounds, and the distance, are unchecked. About a fifth of the library was added after this comparison: most of its magnets, ordered alloys and semimetals, every crystal of over 24 atoms, and those with Pr, Nd or a noble gas.", "properties": {"work of separation": {"bar": "missed, with an error in a change of 1.18 J/m², against a bar of 0.45 and 1.44 for predicting no change", "least_change_taken_as_resolved": "1.45 J/m²"}, "contact potential": {"bar": "missed, with an error in a change of 0.41 eV, against a bar of 0.30 and 0.82 for predicting no change", "least_change_taken_as_resolved": "0.45 eV"}}}, "warnings": ["Nothing tests how far the two crystals would react in time, or whether this interface could be grown. Other faces, endings or oxygen contents can give very different values."], "substrate": {"formula": "LaB6", "space_group": "Pm-3m", "lattice_lengths_A": [4.148, 4.148, 4.148], "face": "(111)", "cells_in_the_ending": 1, "outer_planes_before_relaxing": "B₃, La at 0.5 Å, B₃ at 1.0 Å, B₃ at 2.4 Å", "on_the_relaxed_bare_face": "each element's outermost atom lies at a depth of 0.0 Å for B and 0.4 Å for La", "bare_work_function_eV": 3.87}, "film": {"formula": "W", "space_group": "Pm-3n", "lattice_lengths_A": [5.037, 5.037, 5.037], "face": "(111)", "cells_in_the_ending": 1, "outer_planes_before_relaxing": "W, W₃ at 0.7 Å, W at 1.5 Å, W₃ at 2.2 Å", "note": "The lattice lengths are the unstrained crystal's, and the bare levels the strained film's.", "bare_work_function_eV": 4.61}, "fit": "3 cells of W(111) on 4 of LaB₆(111), with [2-1-1] along [10-1], in 119.2 Å² and 236 atoms; the film is strained by −4.9% and −4.9% in the plane and +5.1% along its normal", "values": {"work_of_separation_J_per_m2": 3.27, "shortest_distance_across_A": 2.13, "contact_potential_eV": 0.74}, "standard_errors": {}, "definitions": {"work_of_separation_J_per_m2": "The energy to part the interface into two relaxed slabs, with the film still strained.", "shortest_distance_across_A": "The shortest distance between an atom of the substrate and one of the film.", "contact_potential_eV": "The film's work function less the substrate's, on the bare faces that join."}, "search": ["the learned potential PET-MAD, with D3's dispersion, relaxed 32 placings of 2 pairs of endings, and has a work of separation of 3.35 J/m² for this one", "LaB₆ ends, before relaxing and in one cell of its face, in B₃, La at 0.5 Å, B₃ at 1.0 Å, B₃ at 2.4 Å", "W ends, before relaxing and in one cell of its face, in W, W₃ at 0.7 Å, W at 1.5 Å, W₃ at 2.2 Å"], "other_endings": ["in the same DFT with W ending in W₃, W at 0.7 Å, W₃ at 1.5 Å, W at 2.2 Å, which ranks 0.37 J/m² behind: contact potential +0.81 eV and work of separation 2.89 J/m², with a bare work function of 4.68 eV for W and W–B nearest across (its joined cell's furthest atom, of B, moved 0.54 Å)"], "bonding": "shortest distance across 2.13 Å (W–B, the film's atom first); contacts within 1.17 times their covalent radii and 0.7 Å of both atoms' shortest: W–B 31.9 per nm² at 2.13–2.82 Å, W–La 3.4 per nm² at 2.88–3.71 Å", "structure": {"cell_A": [[11.732, 0.0, 0.0], [-5.866, 10.16, 0.0], [0.0, 0.0, 36.0]], "symbols": "B B B La B B B B B B La B B B B B B La B B B B B B La B B B B B B La B B B B B B La B B B B B B La B B B B B B La B B B B B B La B B B B B B La B B B B B B La B B B B B B La B B B B B B La B B B B B B La B B B B B B La B B B B B B La B B B B B B La B B B B B B La B B B B B B La B B B B B B La B B B W W W W W W W W W W W W W W W W W W W W W W W W W W W W W W W W W W W W W W W W W W W W W W W W W W W W W W W W W W W W W W W W W W W W W W W W W W W W W W W W W W W W W W W W W W W W W W W W", "substrate_atoms": 140, "positions_from_the_learned_potential_A": [[5.06, 0.46, 6.53], [2.94, 4.15, 6.52], [0.81, 0.46, 6.52], [-0.01, 3.38, 6.93], [3.8, 1.2, 7.25], [2.93, 2.69, 7.25], [2.07, 1.2, 7.25], [2.06, 2.2, 8.73], [2.93, 0.69, 8.74], [3.8, 2.2, 8.73], [5.87, 10.15, 9.29], [0.88, 2.88, 9.71], [-0.0, 4.4, 9.71], [-0.88, 2.88, 9.71], [-0.88, 3.9, 11.15], [-0.0, 2.37, 11.15], [0.88, 3.9, 11.15], [2.93, 1.69, 11.63], [-2.02, 4.58, 12.17], [-0.01, 1.02, 12.1], [2.03, 4.6, 12.14], [4.97, 0.5, 13.56], [2.94, 4.08, 13.52], [0.88, 0.54, 13.51], [-0.01, 3.4, 14.15], [3.77, 1.22, 14.52], [2.96, 2.74, 14.48], [2.02, 1.27, 14.48], [2.03, 2.33, 15.91], [2.81, 0.77, 15.97], [3.75, 2.25, 16.0], [5.78, 10.08, 16.15], [0.94, 3.16, 16.86], [-0.12, 4.47, 17.49], [-0.83, 3.0, 16.9], [2.13, 5.54, 6.53], [0.0, 9.23, 6.52], [-2.12, 5.54, 6.52], [-2.94, 8.46, 6.93], [0.86, 6.28, 7.25], [0.0, 7.77, 7.25], [-0.86, 6.28, 7.25], [-0.87, 7.28, 8.73], [0.0, 5.77, 8.74], [0.87, 7.28, 8.73], [8.8, 5.07, 9.29], [-2.05, 7.96, 9.71], [-2.93, 9.48, 9.71], [-3.81, 7.96, 9.71], [-3.81, 8.98, 11.15], [-2.93, 7.45, 11.15], [-2.05, 8.98, 11.15], [0.0, 6.77, 11.63], [-4.99, 9.67, 12.1], [-2.89, 6.1, 12.16], [-0.88, 9.63, 12.15], [2.02, 5.59, 13.61], [-0.01, 9.12, 13.61], [-2.05, 5.58, 13.66], [-2.94, 8.47, 14.23], [0.83, 6.25, 14.72], [-0.01, 7.8, 14.72], [-0.91, 6.28, 14.77], [-0.94, 7.41, 16.18], [-0.05, 5.84, 16.29], [0.92, 7.3, 16.19], [8.73, 5.15, 16.51], [-2.2, 8.15, 17.14], [-3.19, 9.59, 17.02], [-3.99, 8.03, 17.0], [10.93, 0.46, 6.53], [8.8, 4.15, 6.52], [6.67, 0.46, 6.52], [5.86, 3.38, 6.93], [9.66, 1.2, 7.25], [8.8, 2.69, 7.25], [7.94, 1.2, 7.25], [7.93, 2.2, 8.73], [8.8, 0.69, 8.74], [9.67, 2.2, 8.73], [0.0, 10.15, 9.29], [6.74, 2.88, 9.71], [5.86, 4.4, 9.71], [4.99, 2.88, 9.71], [4.99, 3.9, 11.15], [5.87, 2.37, 11.15], [6.75, 3.9, 11.15], [8.8, 1.69, 11.63], [3.79, 4.6, 12.11], [5.86, 0.99, 12.14], [7.95, 4.57, 12.14], [10.86, 0.51, 13.52], [8.81, 4.05, 13.59], [6.75, 0.47, 13.55], [5.89, 3.37, 14.13], [9.7, 1.18, 14.52], [8.81, 2.66, 14.54], [7.96, 1.11, 14.5], [7.89, 2.09, 15.9], [8.85, 0.57, 15.95], [9.68, 2.23, 16.01], [5.61, 0.21, 16.31], [6.7, 2.76, 16.78], [5.94, 4.36, 16.88], [4.97, 2.89, 17.03], [7.99, 5.54, 6.53], [5.87, 9.23, 6.52], [3.74, 5.54, 6.52], [2.93, 8.46, 6.93], [6.73, 6.28, 7.25], [5.87, 7.77, 7.25], [5.01, 6.28, 7.25], [5.0, 7.28, 8.73], [5.87, 5.77, 8.74], [6.73, 7.28, 8.73], [2.94, 5.07, 9.29], [3.81, 7.96, 9.71], [2.93, 9.48, 9.71], [2.05, 7.96, 9.71], [2.05, 8.98, 11.15], [2.93, 7.45, 11.15], [3.81, 8.98, 11.15], [5.87, 6.77, 11.63], [0.86, 9.62, 12.15], [2.89, 6.11, 12.14], [4.99, 9.66, 12.11], [7.94, 5.58, 13.55], [5.88, 9.15, 13.5], [3.8, 5.61, 13.52], [2.89, 8.41, 14.22], [6.76, 6.26, 14.45], [5.89, 7.77, 14.46], [5.01, 6.27, 14.45], [5.05, 7.28, 15.89], [5.92, 5.68, 15.84], [6.79, 7.27, 15.86], [3.14, 5.1, 16.21], [4.04, 7.91, 17.07], [3.09, 9.41, 17.11], [2.31, 7.76, 17.11], [6.03, 0.49, 29.48], [4.97, 4.72, 29.47], [1.81, 1.71, 29.48], [4.27, 2.3, 28.87], [8.12, 0.65, 28.06], [9.65, 3.07, 28.07], [6.79, 3.19, 28.07], [6.22, 5.69, 27.21], [4.25, 3.97, 26.53], [2.83, 1.45, 26.53], [5.73, 1.49, 26.53], [8.18, 2.3, 25.74], [6.22, 3.99, 25.01], [1.84, 3.15, 25.01], [-1.11, 3.16, 25.01], [4.27, 2.3, 24.23], [8.17, 4.0, 23.46], [6.72, 1.48, 23.44], [9.64, 1.47, 23.47], [6.21, 5.68, 22.71], [4.32, 0.64, 21.9], [5.7, 3.17, 21.87], [2.83, 3.13, 21.92], [8.12, 2.36, 21.08], [6.32, 0.69, 20.26], [4.7, 4.92, 20.36], [1.85, 1.35, 20.47], [4.2, 2.32, 19.45], [8.3, 1.25, 18.15], [9.66, 3.32, 18.87], [6.47, 3.34, 18.83], [5.97, 6.46, 17.98], [6.03, 7.26, 29.48], [10.83, 1.33, 29.47], [1.81, 8.49, 29.48], [4.27, 9.07, 28.87], [-3.62, 7.43, 28.06], [-2.09, 9.85, 28.07], [-4.94, 9.97, 28.07], [0.36, 2.31, 27.21], [10.12, 0.59, 26.53], [2.83, 8.22, 26.53], [5.73, 8.26, 26.53], [-3.55, 9.08, 25.74], [0.36, 0.6, 25.01], [1.84, 9.93, 25.01], [-1.11, 9.93, 25.01], [4.27, 9.08, 24.23], [2.34, 0.61, 23.46], [6.71, 8.23, 23.48], [-2.06, 8.23, 23.48], [0.36, 2.27, 22.73], [4.24, 7.41, 21.92], [5.71, 9.89, 21.91], [2.81, 9.94, 21.99], [-3.49, 9.05, 21.23], [6.27, 7.38, 20.55], [10.49, 1.46, 20.46], [1.79, 8.12, 20.64], [4.19, 9.24, 19.28], [-3.24, 7.33, 19.05], [-2.04, 9.91, 18.96], [-4.86, 9.5, 18.87], [0.3, 1.89, 18.47], [0.16, 3.88, 29.48], [-0.9, 8.11, 29.47], [7.68, 5.1, 29.48], [-1.59, 5.69, 28.87], [2.25, 4.04, 28.06], [3.78, 6.46, 28.07], [0.92, 6.58, 28.07], [0.36, 9.08, 27.21], [-1.61, 7.36, 26.53], [8.7, 4.83, 26.53], [-0.14, 4.87, 26.53], [2.32, 5.69, 25.74], [0.36, 7.37, 25.01], [7.7, 6.54, 25.01], [4.75, 6.55, 25.01], [-1.6, 5.69, 24.23], [2.32, 7.38, 23.51], [0.84, 4.81, 23.49], [3.79, 4.83, 23.46], [0.36, 9.12, 22.74], [-1.61, 3.97, 21.96], [-0.14, 6.51, 22.01], [-3.04, 6.5, 21.98], [2.27, 5.63, 21.21], [0.4, 3.92, 20.46], [-1.01, 8.24, 20.48], [7.68, 4.93, 20.35], [-1.46, 5.66, 19.63], [2.21, 4.03, 18.82], [3.5, 6.75, 18.97], [0.86, 6.36, 18.56], [1.18, 9.08, 18.44]], "relaxed_positions_A": [[5.06, 0.46, 6.53], [2.94, 4.15, 6.52], [0.81, 0.46, 6.52], [-0.01, 3.38, 6.93], [3.8, 1.2, 7.25], [2.93, 2.69, 7.25], [2.07, 1.2, 7.25], [2.06, 2.2, 8.73], [2.93, 0.69, 8.74], [3.8, 2.2, 8.73], [5.87, 10.15, 9.29], [0.88, 2.88, 9.71], [-0.0, 4.4, 9.71], [-0.88, 2.88, 9.71], [-0.88, 3.9, 11.15], [0.0, 2.37, 11.15], [0.88, 3.9, 11.15], [2.93, 1.69, 11.63], [-2.03, 4.58, 12.15], [-0.0, 1.01, 12.09], [2.04, 4.59, 12.12], [4.97, 0.5, 13.55], [2.94, 4.07, 13.53], [0.89, 0.52, 13.51], [-0.0, 3.41, 14.05], [3.78, 1.2, 14.52], [2.96, 2.72, 14.48], [2.03, 1.24, 14.49], [2.04, 2.29, 15.91], [2.83, 0.73, 15.97], [3.77, 2.23, 16.01], [5.77, 10.1, 16.16], [0.96, 3.08, 16.89], [-0.02, 4.45, 17.3], [-0.86, 2.98, 16.91], [2.13, 5.54, 6.53], [0.0, 9.23, 6.52], [-2.12, 5.54, 6.52], [-2.94, 8.46, 6.93], [0.86, 6.28, 7.25], [0.0, 7.77, 7.25], [-0.86, 6.28, 7.25], [-0.87, 7.28, 8.73], [0.0, 5.77, 8.74], [0.87, 7.28, 8.73], [8.8, 5.07, 9.29], [-2.05, 7.96, 9.71], [-2.93, 9.48, 9.71], [-3.81, 7.96, 9.71], [-3.81, 8.98, 11.15], [-2.93, 7.45, 11.15], [-2.05, 8.98, 11.15], [0.0, 6.77, 11.63], [-4.98, 9.66, 12.1], [-2.9, 6.1, 12.14], [-0.88, 9.63, 12.13], [2.03, 5.59, 13.58], [-0.01, 9.13, 13.59], [-2.04, 5.6, 13.62], [-2.96, 8.48, 14.14], [0.85, 6.25, 14.62], [0.0, 7.81, 14.66], [-0.9, 6.28, 14.69], [-0.91, 7.39, 16.15], [0.01, 5.8, 16.17], [0.97, 7.29, 16.08], [8.73, 5.12, 16.47], [-2.17, 8.13, 17.14], [-3.17, 9.57, 17.02], [-3.96, 8.01, 17.01], [10.93, 0.46, 6.53], [8.8, 4.15, 6.52], [6.67, 0.46, 6.52], [5.86, 3.38, 6.93], [9.66, 1.2, 7.25], [8.8, 2.69, 7.25], [7.94, 1.2, 7.25], [7.93, 2.2, 8.73], [8.8, 0.69, 8.74], [9.67, 2.2, 8.73], [0.0, 10.15, 9.29], [6.74, 2.88, 9.71], [5.86, 4.4, 9.71], [4.99, 2.88, 9.71], [4.99, 3.9, 11.15], [5.87, 2.37, 11.15], [6.75, 3.9, 11.15], [8.8, 1.69, 11.63], [3.8, 4.59, 12.1], [5.86, 1.0, 12.12], [7.94, 4.57, 12.12], [10.86, 0.51, 13.52], [8.81, 4.06, 13.57], [6.75, 0.49, 13.55], [5.9, 3.38, 14.09], [9.7, 1.17, 14.5], [8.81, 2.68, 14.51], [7.95, 1.14, 14.48], [7.91, 2.13, 15.9], [8.83, 0.59, 15.96], [9.72, 2.23, 15.95], [5.68, 0.2, 16.27], [6.72, 2.77, 16.79], [5.95, 4.36, 16.9], [4.98, 2.87, 17.05], [7.99, 5.54, 6.53], [5.87, 9.23, 6.52], [3.74, 5.54, 6.52], [2.93, 8.46, 6.93], [6.73, 6.28, 7.25], [5.87, 7.77, 7.25], [5.01, 6.28, 7.25], [5.0, 7.28, 8.73], [5.87, 5.77, 8.74], [6.73, 7.28, 8.73], [2.94, 5.07, 9.29], [3.81, 7.96, 9.71], [2.93, 9.48, 9.71], [2.05, 7.96, 9.71], [2.05, 8.98, 11.15], [2.93, 7.45, 11.15], [3.81, 8.98, 11.15], [5.87, 6.77, 11.63], [0.87, 9.63, 12.13], [2.91, 6.11, 12.12], [4.99, 9.65, 12.1], [7.93, 5.58, 13.54], [5.88, 9.14, 13.52], [3.81, 5.6, 13.53], [2.95, 8.44, 14.12], [6.76, 6.27, 14.45], [5.88, 7.78, 14.47], [5.0, 6.26, 14.47], [5.02, 7.29, 15.93], [5.92, 5.69, 15.88], [6.79, 7.27, 15.89], [3.14, 5.04, 16.24], [4.0, 7.94, 17.1], [3.02, 9.44, 17.12], [2.25, 7.81, 17.07], [5.98, 0.53, 29.58], [4.93, 4.76, 29.58], [1.77, 1.75, 29.59], [4.23, 2.34, 28.98], [8.07, 0.69, 28.17], [9.6, 3.11, 28.17], [6.75, 3.23, 28.18], [6.18, 5.73, 27.32], [4.21, 4.01, 26.64], [2.79, 1.48, 26.64], [5.69, 1.52, 26.64], [8.14, 2.34, 25.85], [6.18, 4.02, 25.12], [1.8, 3.19, 25.12], [-1.16, 3.2, 25.12], [4.23, 2.34, 24.34], [8.11, 4.03, 23.56], [6.68, 1.53, 23.54], [9.61, 1.52, 23.56], [6.16, 5.71, 22.76], [4.28, 0.69, 21.95], [5.66, 3.2, 21.9], [2.78, 3.17, 22.0], [8.09, 2.4, 21.16], [6.3, 0.73, 20.3], [4.62, 4.97, 20.37], [1.82, 1.37, 20.52], [4.15, 2.37, 19.49], [8.33, 1.34, 18.16], [9.69, 3.4, 18.95], [6.45, 3.33, 18.86], [5.94, 6.48, 18.02], [5.98, 7.3, 29.58], [10.79, 1.37, 29.58], [1.77, 8.53, 29.59], [4.23, 9.11, 28.98], [-3.66, 7.47, 28.17], [-2.13, 9.88, 28.17], [-4.99, 10.01, 28.18], [0.32, 2.34, 27.32], [10.08, 0.63, 26.64], [2.79, 8.26, 26.64], [5.69, 8.3, 26.64], [-3.59, 9.12, 25.85], [0.32, 0.64, 25.12], [1.8, 9.97, 25.12], [-1.16, 9.97, 25.12], [4.23, 9.11, 24.34], [2.3, 0.64, 23.57], [6.67, 8.26, 23.58], [-2.12, 8.27, 23.59], [0.33, 2.3, 22.81], [4.2, 7.46, 21.98], [5.66, 9.93, 21.99], [2.77, 9.98, 22.06], [-3.54, 9.09, 21.3], [6.22, 7.43, 20.57], [10.47, 1.53, 20.53], [1.71, 8.17, 20.69], [4.14, 9.3, 19.33], [-3.25, 7.36, 19.07], [-2.07, 9.94, 19.01], [-4.86, 9.49, 18.89], [0.26, 1.92, 18.53], [0.12, 3.92, 29.58], [-0.94, 8.15, 29.58], [7.64, 5.14, 29.59], [-1.64, 5.72, 28.98], [2.21, 4.08, 28.17], [3.74, 6.5, 28.17], [0.88, 6.62, 28.18], [0.32, 9.12, 27.32], [-1.66, 7.4, 26.64], [8.66, 4.87, 26.64], [-0.18, 4.91, 26.64], [2.27, 5.73, 25.85], [0.32, 7.41, 25.12], [7.66, 6.58, 25.12], [4.71, 6.58, 25.12], [-1.64, 5.73, 24.34], [2.27, 7.41, 23.58], [0.81, 4.84, 23.6], [3.74, 4.89, 23.56], [0.31, 9.18, 22.83], [-1.67, 4.03, 22.05], [-0.18, 6.56, 22.14], [-3.09, 6.56, 22.03], [2.21, 5.68, 21.26], [0.35, 3.93, 20.56], [-1.05, 8.27, 20.56], [7.63, 4.95, 20.4], [-1.43, 5.74, 19.77], [2.1, 4.06, 18.89], [3.39, 6.83, 19.02], [0.69, 6.42, 18.34], [1.14, 9.11, 18.51]], "largest_force_eV_per_A": 0.071}, "run_times": ["structure search with the learned potential PET-MAD and D3 (236 atoms): 657 s on 16 vCPUs (AMD EPYC).", "r²SCAN+rVV10 relaxation of a slab in our DFT code, 5 runs (96 to 236 atoms): 104 to 1,298 s each on 16 vCPUs (AMD EPYC, Intel Xeon).", "r²SCAN+rVV10 single point of a slab in our DFT code, 2 runs (236 atoms): 330 to 409 s each on 60 vCPUs (Intel Xeon).", "r²SCAN+rVV10 single point of a slab in our DFT code, 3 runs (96 to 140 atoms): 128 to 143 s each on 16 vCPUs (AMD EPYC, Intel Xeon)."]}